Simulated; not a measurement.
{"formula": "BaLaSn", "space_group": "I4/mmm", "property": "plasma frequency and Fermi velocity", "method": {"name": "r²SCAN", "program": "The DFT code and BoltzTraP2 26.3.1", "known_error": "In our tests on 28 metals, its plasma frequencies missed the measured ones by 13% in the median and were mostly too high, most of all in the magnets Fe and FeSn, at 1.7 and 2.6 times the measured."}, "notes": ["BoltzTraP2 interpolated the bands from 12054 irreducible k-points. The sums over the Fermi surface are at 300 K, without spin–orbit coupling. The plasma frequency is Drude's, unscreened. All electrons are taken to have one mean free path λ, which isn't calculated. Correlations that make electrons heavier are left out."], "values": {"plasma_frequency_eV": 1.92, "rms_fermi_velocity_1e5_m_per_s": 3.49, "resistivity_times_mean_free_path_1e-16_ohm_m2": 49.6, "lowest_plasma_frequency_eV": 0.39, "highest_plasma_frequency_eV": 2.33, "resistivity_times_mean_free_path_along_best_axis_1e-16_ohm_m2": 33.7, "resistivity_times_mean_free_path_along_worst_axis_1e-16_ohm_m2": 814}, "structure": {"cell": {"a": 5.097, "c": 18.667}, "sites": [["Ba", "4e", 0, 0, 0.1799], ["La", "4c", 0, 0.5, 0], ["Sn", "4e", 0, 0, 0.3781]], "relaxed_in": "r²SCAN", "starting_structure": "a calculated one from the Alexandria database"}, "ground_state": {"method": "r²SCAN", "program": "dft", "energy_above_hull_meV_per_atom": 30, "magnetic_order": "none"}, "notes_on_the_results": {"notes": ["The plasma frequency is 2.33 eV in the ab plane and 0.39 along c, with a root mean square of 1.92. On their own k-mesh, these sums have 0.47 states per eV and atom at the Fermi level.", "The resistivity times λ is 33.7 × 10⁻¹⁶ Ω m² in the ab plane and 814 along c, with a harmonic mean of 49.6."]}, "run_times": {"this_property": ["r²SCAN single point with band energies, 2 runs (6 atoms, 243 k-points): 16 s (bands at 46 k-points) and 17 s (bands at 100 k-points) on 4 vCPUs (AMD EPYC).", "r²SCAN single point with band energies, 15 runs (6 atoms, 243 k-points): from 10 s (bands at 320 k-points) to 59 s (bands at 3,013 k-points) on 16 vCPUs (AMD EPYC), summing to 7.0 min.", "BoltzTraP2, band interpolation and Boltzmann transport, 5 runs (6 atoms, 5 bands): from 3 s (46 irreducible k-points) to 17 s (1,470 irreducible k-points) on 4 vCPUs (Intel Xeon), summing to 31 s.", "BoltzTraP2, band interpolation and Boltzmann transport, 2 runs (6 atoms, 5 bands): 2.3 min (4,350 irreducible k-points) and 16 min (12,054 irreducible k-points) on 32 vCPUs.", "Together these used 12 vCPU-hours."]}}